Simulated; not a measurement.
{"formula": "CuSbTeO6", "space_group": "P-31c", "property": "optical response and colour of a metal", "method": {"name": "r²SCAN+U (U = 3 eV on Cu)", "program": "dft", "known_error": "In our tests on 21 metals, its reflectance near 633 nm missed the measured one by 4 percentage points in the median, but by 19 to 28 in copper, TiN and AuAl₂, and in an earlier test by 38 in VN."}, "notes": ["The spectrum is that of independent particles, without local fields or spin–orbit coupling. The free electrons' damping isn't calculated, but taken as 0.1 eV. The transitions between bands are smeared by 0.1 eV, and their lifetimes, which would smooth peaks and dips, are left out.", "A reflectance is a flat surface's at normal incidence, and the colour is that of its mirror reflection in daylight. They and ε are means over polarisations. The film is free-standing and has that mean ε, and the sunlight is AM1.5G. The sphere is far smaller than the wavelength, and a value for a range is a mean over photon energy. The dip is the lowest clear local minimum from 390 to 750 nm, and its place is only rough.", "Correlation, which makes the electrons of a narrow d band heavier, is left out, so the real plasma energies are probably lower."], "caution": "Some of these results are doubtful; see the notes after them.", "structure": {"cell": {"a": 5.21, "c": 9.455}, "sites": [["Cu", "2b", 0, 0, 0], ["Sb", "2c", "1/3", "2/3", 0.25], ["Te", "2d", "2/3", "1/3", 0.25], ["O", "12i", 0.0079, 0.3694, 0.6366]], "relaxed_in": "r²SCAN+U (U = 3 eV on Cu)", "starting_structure": "a calculated one from the Alexandria database"}, "values": {"unscreened_plasma_energy_of_free_electrons_eV": null, "polarisation_of_plasmon_and_onset": "none, as they are those of the mean ε", "lowest_plasmon_eV": null, "interband_onset_eV": 0.6, "reflectance_percent": {"450 nm": 11, "550 nm": 14, "633 nm": 15, "650 nm": 15}, "permittivity_at_633_nm": {"ε1": 4.6, "ε2": 1.7}, "dip_in_reflectance": {"wavelength_nm": 490, "reflectance_percent": 9}, "interband_ε2": {"0.5 eV": 0.87, "0.75 eV": 1.1, "1 eV": 1.3, "1.25 eV": 1.7, "1.5 eV": 1.7, "2 eV": 1.8, "3 eV": 1.2, "5 eV": 1.6}, "colour_CIELAB": {"L*": 44, "a*": 5, "b*": 7, "C*": 8}, "sunlight_absorbed_by_an_opaque_piece_percent": 86, "daylight_through_a_10_nm_film_percent": 80, "width_of_hyperbolic_range_eV": 0.0, "absorption_of_a_small_sphere_in_water_um2_per_um3": {"400 to 700 nm": 5.6, "700 to 1350 nm": 3.3}, "mean_interband_ε2_from_800_to_2500_nm": 1.4}, "ground_state": {"method": "r²SCAN+U", "program": "dft", "energy_above_hull_meV_per_atom": 104, "magnetic_order": "none"}, "notes_on_the_results": {"notes": ["In this method it is a semimetal, whose few free carriers depend on how the Fermi level is smeared. Their plasma energy comes out about 0.5 eV, which is too rough to count as a value, and the plasmon gets none either.", "Up to 8 eV, the mean ε₂ of the transitions between bands has local peaks of 2.3 at 2.2 eV, 1.5 at 3.2 eV, 1.4 at 4.1 eV and 2.1 at 5.6 eV. It first reaches 1 at 0.60 eV.", "At 633 nm, depending on the polarisation, it reflects 14% across c and 17% along c, a contrast of 3 points.", "Between 0.5 and 5 eV, a small sphere of it in water absorbs with its most prominent peak at 2.31 eV, where its cross-section for each volume is 10 μm² per μm³ and ε is 2.4 + 2.6i for the polarisation that absorbs most. By 5 eV that cross-section has risen further, to 12. The sphere's plasmon needs ε₁ near −3.5 and a small ε₂.", "The remaining notes are on the crystal's structure and ground state.", "The crystal comes out as a metal with its U, which suits insulators: a U favours moments, and an order of charges or orbitals that would open a gap can be missed."]}, "run_times": {"this_property": ["r²SCAN+U single point with independent-particle optics (18 atoms, 600 k-points, 158 bands, k·p interpolation between the k-points): 53 s on 16 vCPUs (AMD EPYC)."]}}